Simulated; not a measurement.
{"material": "AlN with Ca on 16.7% of the cation sites and Ti on 16.7% of the cation sites, as a (0001) film at 0% biaxial strain", "series": ["AlN with 8 X on cation sites and 8 Ti on cation sites, in a cell of 48 formula units, as a film at 0% strain: the element X changes", "AlN with n Ca on cation sites and n Ti on cation sites, in a cell of 48 formula units, as a film at 0% strain: the number n changes", "AlN with 8 Ca on cation sites and 8 X on cation sites, in a cell of 48 formula units, as a film at 0% strain: the element X changes", "AlN with 8 Ca on cation sites and 8 Ti on cation sites, in a cell of 48 formula units, as a film: the strain changes"], "method": "Plane-wave PAW DFT in our DFT code, with static nuclei, in a neutral periodic cell of 48 formula units, Al32Ca8Ti8N48. Structures were searched with the learned potential PET-MAD, which also proposed the steps, and relaxed on r²SCAN+rVV10's forces at the k-point (¼, ¼, ¼). Values in r²SCAN, PBEsol and LDA are each relaxed again in that functional, on its own lattice, and HSE06's are single points on the r²SCAN+rVV10 structures. Energies, gaps and charges are taken on four k-points that include Γ, after a search for lower electronic states, which also tries spin in the main method, and in the others if the gap is narrow. A gap is between the last filled and the first empty level there, a defect's included. The smooth cutoff is centred at 570 eV, or 510 eV in HSE06. The film is a bulk cell with no surfaces, whose plane is held at this strain from the same composition's stress-free wurtzite phase (positive is tensile). Its height is free. The cations are in one fixed quasi-random arrangement. VASP 6.6.1 repeated the r²SCAN+rVV10 points at (¼, ¼, ¼) and 600 eV. Coordinations are Hoppe's effective ones, with their weighted bond lengths. The layered structure is the wurtzite's own cell, relaxed with each column's mean buckling held at zero, so it needn't be a minimum. Two cells' levels are lined up by the mean electrostatic potential at their N atoms. There is no vibrational, surface or interface energy.", "known_errors": ["The checks against measurements give mean differences, for r²SCAN+rVV10 unless another method is named. Our marks were set beforehand. A value's is in brackets, and changes between compositions or stresses have to be within 50% of their size, with 80% going the right way.", "The lattice constant a, against AlScN and GaScN films: 0.8% off on 13 values (mark 1%); the changes are 31% off; 9 of 9 go the right way. This met our marks.", "The ratio c/a, against AlScN, AlBN, GaScN and ZnMgO films: 0.9% off on 20 values (mark 1.5%); the changes are 33% off; 12 of 12 go the right way. This met our marks.", "The HSE06 gap, against AlScN, AlBN, AlYN and ZnMgO films: 12% off on 13 values (mark 10%); the changes are 39% off; 7 of 8 go the right way. This missed our marks.", "The dopant's share past which rock salt is lower than wurtzite, against where it first appears in films: 33% off on 4 values (mark 25%). This missed our marks. It's 49% against 35 to 40% in AlScN, 37% against 58% in ZnMgO, and 19% against 30% in AlCrN.", "Other dopants weren't checked, nor the effects of vacancies or strain.", "VASP's r²SCAN+rVV10 differs by 1% on 7 energies (of 339 meV per formula unit on average).", "In undoped crystals, on 33 energies (of 350 meV per formula unit on average), the differences from the RPA are 3% for r²SCAN+rVV10, 5% for r²SCAN, 9% for PBEsol, 6% for LDA and 4% for HSE06.", "A doped cell's stress-free phases are searched twice, the second time harder. So a lower form may remain.", "Another quasi-random arrangement of the dopants changed 36 energies between phases by 5% on average, and 27 meV per formula unit at most."], "energy_over_the_wurtzite_phase_meV_per_formula_unit": {"layered hexagonal (held flat)": {"r²SCAN+rVV10": 334.4, "r²SCAN": 343.6, "PBEsol": 289.3, "LDA": 285.4, "HSE06": 336.9, "r²SCAN+rVV10 in VASP": 330.5, "methods_agree_on_the_sign": "yes"}}, "lowest_of_these": {"r²SCAN+rVV10": "wurtzite", "r²SCAN": "wurtzite", "PBEsol": "wurtzite", "LDA": "wurtzite", "HSE06": "wurtzite", "r²SCAN+rVV10 in VASP": "wurtzite"}, "changes": {"from": "AlN with Ca on 16.7% of the cation sites and Ti on 16.7% of the cation sites, stress-free", "the layered hexagonal (held flat) phase's energy over the wurtzite phase's, in meV per formula unit": {"r²SCAN+rVV10": 166.9, "r²SCAN": 164.2, "PBEsol": 163.1, "LDA": 170.1, "HSE06": 164.3, "methods_agree_on_the_sign": "yes"}, "the wurtzite phase's gap, in eV": {"r²SCAN+rVV10": 0.0, "r²SCAN": 0.0, "PBEsol": 0.0, "LDA": -0.01, "HSE06": 0.0, "methods_agree_on_the_sign": "too close to tell"}, "the wurtzite phase's last filled and first empty levels, in eV": {"HSE06": [0.0, 0.0]}}, "phases": {"wurtzite": {"search": "PET-MAD relaxed 17 starts, of which 17 kept this phase, and r²SCAN+rVV10 refined 1.", "r²SCAN+rVV10": {"a_A": 3.25, "c_A": 5.098, "c_over_a": 1.569, "mean_u": 0.3878, "least_and_most_buckling_of_a_column_A": [0.17, 0.73], "volume_per_cation_site_A3": 23.31, "by_element": {"Al": {"coordination": 3.9, "bond_A": 1.903, "bader_charge_e": 2.49}, "Ca": {"coordination": 4.0, "bond_A": 2.273, "bader_charge_e": 1.43}, "Ti": {"coordination": 3.8, "bond_A": 1.924, "bader_charge_e": 2.02}, "N": {"coordination": 3.5, "bond_A": 1.918, "bader_charge_e": -2.23}}, "mean_stress_in_the_plane_GPa": 0.0}, "r²SCAN": {"a_A": 3.254, "c_A": 5.11}, "PBEsol": {"a_A": 3.255, "c_A": 5.09}, "LDA": {"a_A": 3.229, "c_A": 5.04}, "gap_eV": {"r²SCAN+rVV10": 1.61, "r²SCAN": 1.62, "PBEsol": 1.36, "LDA": 1.33, "HSE06": 2.48}}, "layered hexagonal (held flat)": {"r²SCAN+rVV10": {"a_A": 3.25, "c_A": 4.542, "c_over_a": 1.398, "mean_u": 0.5, "least_and_most_buckling_of_a_column_A": [0.0, 0.0], "volume_per_cation_site_A3": 20.77, "by_element": {"Al": {"coordination": 3.5, "bond_A": 1.852, "bader_charge_e": 2.51}, "Ca": {"coordination": 4.6, "bond_A": 2.191, "bader_charge_e": 1.37}, "Ti": {"coordination": 3.8, "bond_A": 1.909, "bader_charge_e": 2.02}, "N": {"coordination": 3.3, "bond_A": 1.88, "bader_charge_e": -2.24}}, "mean_stress_in_the_plane_GPa": -25.6}, "r²SCAN": {"a_A": 3.254, "c_A": 4.564}, "PBEsol": {"a_A": 3.255, "c_A": 4.516}, "LDA": {"a_A": 3.229, "c_A": 4.459}, "gap_eV": {"r²SCAN+rVV10": 0.78, "r²SCAN": 0.79, "PBEsol": 0.51, "LDA": 0.46, "HSE06": 1.55}, "last_filled_and_first_empty_levels'_shifts_from_the_wurtzite_phase_eV": {"HSE06": [0.5, -0.44]}}}, "r²SCAN+rVV10_structure_of_the_wurtzite_phase": {"cell_A": [[9.75, 0.0, 0.0], [0.0, 11.258, 0.0], [0.0, 0.0, 10.195]], "fractional_positions": {"Al": "0.9970 0.0059 0.9997; 0.1688 0.2442 0.0033; 0.0024 0.1572 0.2495; 0.9940 0.0046 0.5027; 0.1596 0.2570 0.5043; 0.9976 0.1711 0.7492; 0.1585 0.4176 0.7425; 0.9851 0.6705 0.2607; 0.1584 0.9209 0.2540; 0.9937 0.4993 0.5106; 0.9918 0.6662 0.7408; 0.1535 0.9136 0.7490; 0.3304 0.1620 0.2583; 0.5062 0.4117 0.2586; 0.5066 0.2522 0.4960; 0.3338 0.4993 0.0179; 0.5065 0.7349 0.0023; 0.5108 0.9208 0.2626; 0.5157 0.7511 0.4975; 0.5146 0.9015 0.7458; 0.8383 0.2505 0.9936; 0.6699 0.1619 0.2581; 0.6722 0.0006 0.5036; 0.8356 0.2454 0.5014; 0.6721 0.1710 0.7408; 0.8362 0.4147 0.7446; 0.6639 0.4930 0.0024; 0.8308 0.9225 0.2629; 0.6754 0.4989 0.5009; 0.8299 0.7558 0.5090; 0.6741 0.6631 0.7452; 0.8395 0.9271 0.7451", "Ca": "0.1623 0.4074 0.2427; 0.3390 0.9876 0.9891; 0.3350 0.9957 0.4931; 0.3337 0.1589 0.7353; 0.5070 0.4202 0.7501; 0.3350 0.6938 0.7584; 0.6636 0.0091 0.9889; 0.8228 0.7596 0.9829", "Ti": "0.9972 0.4986 0.9907; 0.1559 0.7461 0.0127; 0.1525 0.7505 0.4926; 0.5024 0.2568 0.0104; 0.3382 0.6711 0.2403; 0.3276 0.5001 0.4992; 0.8323 0.4119 0.2473; 0.6723 0.6660 0.2536", "N": "0.9943 0.9965 0.1913; 0.1652 0.2179 0.1840; 0.9991 0.1673 0.4377; 0.1560 0.4248 0.4599; 0.0052 0.0100 0.6865; 0.1405 0.2635 0.6870; 0.0043 0.1717 0.9399; 0.1697 0.4163 0.9577; 0.9722 0.5168 0.1800; 0.1511 0.7491 0.2066; 0.9847 0.6595 0.4460; 0.1322 0.9056 0.4348; 0.9964 0.5018 0.6983; 0.1315 0.7596 0.6723; 0.0177 0.6529 0.9270; 0.1385 0.8966 0.9411; 0.3353 0.9915 0.2300; 0.5044 0.2471 0.2074; 0.3288 0.1981 0.4412; 0.5107 0.4214 0.4456; 0.3327 0.9549 0.7195; 0.5242 0.2413 0.6707; 0.3414 0.1896 0.9565; 0.4937 0.4212 0.9788; 0.3570 0.5092 0.2075; 0.5105 0.7528 0.1963; 0.3377 0.6751 0.4376; 0.5320 0.9040 0.4405; 0.3087 0.5020 0.6770; 0.5341 0.7482 0.6728; 0.3272 0.6651 0.9947; 0.5158 0.8749 0.9250; 0.6704 0.0024 0.2128; 0.8370 0.2471 0.1872; 0.6745 0.1671 0.4411; 0.8381 0.4124 0.4368; 0.6716 0.0035 0.6929; 0.8375 0.2521 0.6884; 0.6688 0.2022 0.9280; 0.8311 0.4160 0.9394; 0.6684 0.4941 0.1954; 0.8286 0.7566 0.2149; 0.6753 0.6616 0.4386; 0.8360 0.9185 0.4518; 0.7006 0.5105 0.6776; 0.8345 0.7551 0.6994; 0.6425 0.6390 0.9305; 0.8545 0.9404 0.9205"}}, "run_times": ["one phase's search with PET-MAD, and its r²SCAN+rVV10 relaxations in our DFT code, 2 runs (96 atoms): 181 to 259 s each on 8 vCPUs (AMD EPYC).", "one phase's r²SCAN+rVV10 relaxations in our DFT code as a clamped film, with starts and steps from PET-MAD (96 atoms): 120 s on 8 vCPUs (AMD EPYC).", "one route's r²SCAN+rVV10 relaxations and elastic bands in our DFT code, with starts and steps from PET-MAD (96 atoms): 922 s on 8 vCPUs (AMD EPYC 9755).", "r²SCAN+rVV10 single points in our DFT code, with a search for lower electronic states and Bader charges (96 atoms): 623 s on 8 vCPUs (AMD EPYC 9755).", "the phases, bands and saddle relaxed again in r²SCAN, in our DFT code, with steps from PET-MAD (96 atoms): 507 s on 8 vCPUs (AMD EPYC 9755).", "r²SCAN single points in our DFT code, with a search for lower electronic states (96 atoms): 261 s on 8 vCPUs (AMD EPYC 9755).", "the phases, bands and saddle relaxed again in PBEsol, in our DFT code, with steps from PET-MAD (96 atoms): 380 s on 8 vCPUs (AMD EPYC 9755).", "PBEsol single points in our DFT code, with a search for lower electronic states (96 atoms): 285 s on 8 vCPUs (AMD EPYC 9755).", "the phases, bands and saddle relaxed again in LDA, in our DFT code, with steps from PET-MAD (96 atoms): 637 s on 8 vCPUs (AMD EPYC 9755).", "LDA single points in our DFT code, with a search for lower electronic states (96 atoms): 253 s on 8 vCPUs (AMD EPYC 9755).", "HSE06 single points in our DFT code, with a search for lower electronic states (96 atoms): 60 s on one H100."]}